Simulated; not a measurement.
{"formula": "ZrPt2Ag", "space_group": "I4/mmm", "property": "electric field gradients and quadrupole couplings", "method": {"name": "r²SCAN", "program": "dft", "known_error": "These runs use's own PAW data, which differ from the ground state's."}, "notes": ["The gradients are for atoms at rest. Vzz is the tensor's principal value of largest size. A coupling is the size of eQVzz/h, for the isotope's tabulated quadrupole moment Q (Stone, IAEA, INDC(NDS)-0833, 2021).", "Spin–orbit coupling is left out, which can move the gradients at and beside Pt. In our tests it moved some heavy elements' by next to nothing, and Bi's in Bi₂Se₃ by over half.", "We haven't compared a gradient at Pt with measurement, so the known error doesn't cover it."], "caution": "Some of these results are doubtful; see the notes after them.", "structure": {"cell": {"a": 4.112, "c": 7.949}, "sites": [["Zr", "2a", 0, 0, 0], ["Pt", "4d", 0, 0.5, 0.25], ["Ag", "2b", 0, 0, 0.5]], "relaxed_in": "r²SCAN", "starting_structure": "a calculated one from the Alexandria database"}, "values": {"sites": {"Zr": {"Vzz_1e21_V_per_m2": -3.8, "asymmetry": 0.0, "isotope": "91Zr", "quadrupole_coupling_size_MHz": 16.2, "highest_NQR_line_MHz": 4.85}, "Pt": {"Vzz_1e21_V_per_m2": 4.02, "asymmetry": 0.0, "Vzz_axis": "along c"}, "Ag": {"Vzz_1e21_V_per_m2": -7.75, "asymmetry": 0.0}}}, "ground_state": {"method": "r²SCAN", "program": "dft", "energy_above_hull_meV_per_atom": 63, "magnetic_order": "none"}, "notes_on_the_results": {"notes": ["By Löwdin's projections in the DFT code, Pt's d orbitals hold 9.01 electrons, and dxy + dx²−y² − (dxz + dyz)/2 − dz² is −0.02, with z along the axis of Vzz. These counts move charge from anions to cations, so they compare only between sites with like neighbours, and to about 0.03 electron. A positive imbalance makes Vzz more positive, but uneven p orbitals, which aren't counted, often outweigh it.", "The gradient at Pt is what is left of large parts that cancel.", "At Zr and Ag, a coarser mesh of k-points may change the gradient by up to a quarter, or by 0.04 × 10²¹ V/m² where it is small."]}, "run_times": {"this_property": ["r²SCAN single point with electric field gradients (4 atoms, 16,000 k-points): 82 s on 4 vCPUs (Intel Xeon).", "r²SCAN single point with electric field gradients on a coarser k-mesh as a check (4 atoms, 5,488 k-points): 33 s on 4 vCPUs (Intel Xeon).", "r²SCAN single point (4 atoms, 3,456 k-points): 18 s on 4 vCPUs (AMD EPYC).", "Together these used 8.9 vCPU-minutes."]}}